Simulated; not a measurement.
{"title": "HF turning OH into H₂O, with NH₃ as the proton's relay, on hydroxylated hexagonal La₂O₃(0001), with 10.0 OH per nm²", "sort": "an anion's removal by an acid", "process": "chemical etching, by neutral molecules or atoms in a vacuum, with no ions, light or solvent", "equation": "*La + *OH + HF(g) + NH₃(g) → *La–F + H₂O(g) + NH₃(g)", "notation": "A star marks an atom that is bound to the rest of the solid, a dot a dangling bond, and (g) one molecule or atom in the gas.", "surface": "hydroxylated hexagonal La₂O₃(0001), with 10.0 OH per nm².", "molecules": ["HF, hydrogen fluoride", "NH₃, ammonia"], "series": [{"series": "A molecule parts over two of the surface's atoms (the etchant: HF; the surface: hydroxylated hexagonal La₂O₃(0001), with 10.0 OH per nm²; the atoms to which its halves are drawn: La and OH)", "what_changes": "the proton's relay", "here": "NH₃"}, {"series": "A molecule parts over two of the surface's atoms (the etchant: HF; the proton's relay: NH₃; the atoms to which its halves are drawn: a cation and OH)", "what_changes": "the surface and its site", "here": "hydroxylated hexagonal La₂O₃(0001), with 10.0 OH per nm²; La and OH"}], "method": {"slab": "The slab was cut from the bulk crystal, with 2 layers of five planes, of which the lowest is held. Water was split on it, at places that were sought with the learned potential PET-MAD and ranked in r²SCAN+rVV10. Its top layer is an oxyhydroxide, with one OH in twelve buried. Its back is bare and relaxed. For this record DFT relaxed all but the 45 held atoms of the slab's 108 (La₃₆H₁₂O₆₀), in a periodic cell of 11.79 by 11.79 Å at 120° (1.20 nm²) that is 27.5 Å high. The cell's sides and the held atoms' places were set beforehand, with our DFT code, another plane-wave PAW code.", "dft": "Plane-wave PAW DFT in VASP 6.6.1, with a cutoff of 500 eV, the Γ point alone, Gaussian smearing of 0.01 eV and a dipole correction. Each gas is one molecule in a box, at the same cutoff. The PAW datasets are VASP's F_GW_new, H_GW, La_GW, N_GW_new and O_GW_new, whose projectors are applied in real space on slabs. Structures were converged on r²SCAN+rVV10's own forces, to 0.03 eV/Å unless a doubt says otherwise, by our optimiser, in which a learned potential only chooses the next point. Each energy is then a single point from a fresh start, with its total moment held at a whole number. Where a closed shell on a slab had orbitals that polarise easily, or a narrow gap, a start with opposed moments was tried too, and a triplet if that won, if the gap was narrow or, in r²SCAN+rVV10, if one atom had filled and empty levels close together. A molecule with a small gap was tried at other total moments. Other methods began from r²SCAN+rVV10's moments, and on a slab kept an open shell's total. The lowest state is given, and that search can miss a lower one. The values in HSE06-D3(BJ), rev-vdW-DF2 and RPBE are such single points on r²SCAN+rVV10's structures, and not those methods' own minima or saddles. RPBE has no dispersion term, so can put a state that dispersion binds, as it does a large adsorbed molecule, far too high. Short launches in RPBE start each run, seed its spins, and print the charges of r²SCAN+rVV10's orbitals, which they then hold still. Their energies and forces, of which VASP can warn, aren't used. HSE06's exact exchange is on VASP's coarser grid (PRECFOCK = Fast), which by an estimate puts about 1% of such cases off by 0.02 to 0.05 eV, or over 10% of a small value.", "search": "Paths were searched with the potential PET-MAD (PET-MAD-S 1.6, learned from r²SCAN without spin), with D3(BJ) added. From 16 choices of reacting atoms it relaxed 179 poses with the bonds half made, tried to climb from 26 of them to saddles, and drove the bonds from 16 other starts, and found 22 paths, repeats included. 5 of the lowest paths were then tried in DFT. The record gives one that runs downhill from the gas if there is one, and otherwise the lowest, preferring those without side reactions. Each saddle has a negative curvature in DFT, and was followed down on both sides. A lower path, or another reaction altogether, may exist. Any barrier between the gas and the path's start wasn't searched for in DFT. Beside those counts, a second search from 40 new starts, with another learned potential, offered DFT two further paths. The lowest product was also sought by a second search, from new starts.", "zero_point_terms": "They are harmonic, from the vibrations of 19 atoms at and around the reacting bonds, with all the others held. DFT's are from central differences of 0.03 Å, which soften the turning of an X–H, so that a free H₂'s or HF's reads up to about 200i cm⁻¹. "}, "known_errors": ["This sort of step hasn't been checked against measurements. Where 17 saddles from the same search were set against experiments, mostly for small molecules on silicon and metals, r²SCAN+rVV10's energy from the gas was off by 0.38 eV on average (70% of their mean size), and too low in 16. These checks, and any counts of repeated searches, are from calculations in our DFT code, another code. The quickest 26 of 28 steps that were searched afresh in both codes had the same sort of outcome, though in one a search found only a part of the path. Their r²SCAN+rVV10 barriers and other energies differed by a mean 0.018 eV (under 2%), and by at most 0.05 eV but for two reaction energies (0.13 and 0.28 eV), whose searches probably found different products. The other 2 weren't compared.", "In a random 44 steps with a whole barrier, a harder search from another seed moved that by a mean 0.04 eV (3%), and lowered no highest saddle by over 0.05 eV, but in two it found only a barrier 0.3 or 0.5 eV (5 or 48%) higher. Of eight with a partial or stray path, it lowered one by 1.05 eV (75% of those barriers' mean). Of 11 with no barrier, it gave a saddle in one. ", "Energies are electronic ones, extrapolated to no smearing, with no zero-point, thermal or entropy terms and no spin–orbit coupling. They hold for this slab and coverage, and the slab's size wasn't varied for this case."], "doubts": ["The ending has many forms. This is the lowest that a search found in this cell, and an adsorbate may bring about a lower one.", "Some of these results are doubtful; see the notes after them."], "reacting_bonds": {"mechanism_searched": "The molecule's F goes to La. Its H goes to OH, which leaves as H₂O. The proton goes by way of NH₃, which takes it and gives up one of its own.", "site_and_mechanism": "over two bonded atoms", "bonds_to_form": ["La75–F109", "N111–H110", "O91–H112"], "bonds_to_break": ["F109–H110", "N111–H112"], "bonds_free_to_break_or_stay": ["O91–La75", "O91–La76", "O91–La79"]}, "outcome": "One saddle was found on the path. The step's largest rise is from the path's end to the products apart. Once what leaves is taken away, F109 moves by 2.7 Å and bonds to La76 and La79. No path with both motions was calculated, and one may rise higher.", "values": [{"quantity": "barrier, for a later part of the step", "definition": "The energy of the saddle less that of the path's start.", "eV": {"r²SCAN+rVV10": 0.01, "HSE06-D3(BJ)": 0.02, "rev-vdW-DF2": 0.02, "RPBE": 0.02}, "agreement": "The slab's 3 methods with dispersion span 0.01 eV.", "zero_point_term_to_add_eV": {"r²SCAN+rVV10": -0.07}}, {"quantity": "saddle's energy from the gas, for a later part of the step", "definition": "The energy of the saddle less that of the reactants apart. It's negative where the saddle lies below the gas's level.", "eV": {"r²SCAN+rVV10": -1.96, "HSE06-D3(BJ)": -1.86, "rev-vdW-DF2": -1.82, "RPBE": -0.96}, "agreement": "The slab's 3 methods with dispersion agree on the sign, and span 0.14 eV, or 7% of r²SCAN+rVV10's value. RPBE, without dispersion, has the same sign as r²SCAN+rVV10.", "zero_point_term_to_add_eV": {"r²SCAN+rVV10": 0.19}}, {"quantity": "reverse barrier, for a part of the step", "definition": "The energy of the saddle less that of the path's end.", "eV": {"r²SCAN+rVV10": 0.07, "HSE06-D3(BJ)": 0.11, "rev-vdW-DF2": 0.06, "RPBE": 0.09}, "agreement": "The slab's 3 methods with dispersion span 0.05 eV.", "zero_point_term_to_add_eV": {"r²SCAN+rVV10": -0.07}}, {"quantity": "largest rise", "definition": "Each method's own largest rise from one state to a later one, between the reactants and the products, among the states that it calculated. In r²SCAN+rVV10 it's from the path's end to the products apart.", "eV": {"r²SCAN+rVV10": 1.15, "HSE06-D3(BJ)": 1.14, "rev-vdW-DF2": 1.03, "RPBE": 0.1}, "agreement": "The slab's 3 methods with dispersion span 0.12 eV, or 10% of r²SCAN+rVV10's value.", "zero_point_term_to_add_eV": {"r²SCAN+rVV10": -0.23}}, {"quantity": "adsorption energy", "definition": "The energy of the adsorbed complex less that of the reactants apart. It's negative where the gas binds, before it reacts. Only places near the reacting sites were searched.", "eV": {"r²SCAN+rVV10": -1.51, "HSE06-D3(BJ)": -1.41, "rev-vdW-DF2": -1.4, "RPBE": -0.62}, "agreement": "The slab's 3 methods with dispersion agree on the sign, and span 0.11 eV, or 7% of r²SCAN+rVV10's value. RPBE, without dispersion, has the same sign as r²SCAN+rVV10.", "zero_point_term_to_add_eV": {"r²SCAN+rVV10": 0.19}}, {"quantity": "reaction energy", "definition": "The energy of the products apart less that of the reactants apart. It's negative where the step releases energy. The surface after was relaxed from this path's end, and may not be in its lowest form.", "eV": {"r²SCAN+rVV10": -0.88, "HSE06-D3(BJ)": -0.82, "rev-vdW-DF2": -0.85, "RPBE": -0.95}, "agreement": "The slab's 3 methods with dispersion agree on the sign, and span 0.06 eV, or 7% of r²SCAN+rVV10's value. RPBE, without dispersion, has the same sign as r²SCAN+rVV10.", "zero_point_term_to_add_eV": {"r²SCAN+rVV10": 0.04}}, {"quantity": "reaction energy before anything leaves", "definition": "The energy of the path's end less that of the reactants apart.", "eV": {"r²SCAN+rVV10": -2.03, "HSE06-D3(BJ)": -1.97, "rev-vdW-DF2": -1.88, "RPBE": -1.05}, "agreement": "The slab's 3 methods with dispersion agree on the sign, and span 0.15 eV, or 7% of r²SCAN+rVV10's value. RPBE, without dispersion, has the same sign as r²SCAN+rVV10.", "zero_point_term_to_add_eV": {"r²SCAN+rVV10": 0.27}}, {"quantity": "desorption energy of what leaves", "definition": "The energy of the products apart less that of the path's end. It includes the surface's relaxation afterwards, and no barrier to it was searched for.", "eV": {"r²SCAN+rVV10": 1.15, "HSE06-D3(BJ)": 1.14, "rev-vdW-DF2": 1.03, "RPBE": 0.1}, "agreement": "The slab's 3 methods with dispersion agree on the sign, and span 0.12 eV, or 10% of r²SCAN+rVV10's value. RPBE, without dispersion, has the same sign as r²SCAN+rVV10.", "zero_point_term_to_add_eV": {"r²SCAN+rVV10": -0.23}}], "notes": ["A separate search over sites and conformers found no product of this equation alone that lies more than 0.05 eV below this path's.", "In the potential, 6 of the 22 paths that were found reached the product with no saddle.", "No rate is given, since the barrier or the vibrations that were calculated don't support one."], "states": {"about": "All of these are r²SCAN+rVV10's, unless a key names another method. An atom's number is its place in the cell, and a bonded neighbour is any atom within about 1.3 times the sum of the covalent radii, which at a saddle can be a mere contact. Energies count from the surface before the step, with any arriving gas far away. An imaginary wavenumber is from DFT's curvature along a direction that the optimiser's model gave, so its size is roughly a lower limit. Stiff vibrations are the harmonic ones above 1300 cm⁻¹, of the atoms around the reacting bonds alone. A slab's gap and edges are those of the whole thin slab at its k-points, surface states and underside included, so they aren't the material's own. Where a molecule has no bound empty level, its LUMO is a state of its box. The dipole is the whole cell's, and is positive where its positive end is on top. Bader's charges are from VASP's smooth valence density, in basins that critic2 found, and in tests lay up to 0.23 e from those of our DFT code (about 6% of Si's, and 10% of H's). ", "in_order": [{"state": "the surface before the step", "is": "a minimum", "lengths_Å": {"O91–La75": 2.83, "O91–La76": 2.47, "O91–La79": 2.61}, "stiff_vibrations_per_cm": [2987, 3794, 3826, 3828], "bonded_neighbours_Å": {"La75": "O82 2.32, O70 2.40, O89 2.41, O69 2.43, O87 2.63, O65 2.80, O91 2.83", "La76": "O85 2.31, O64 2.34, O82 2.42, O91 2.47, O102 2.48, O88 2.51", "La79": "O83 2.33, O70 2.39, O64 2.41, O100 2.46, O87 2.52, O91 2.61", "O91": "H94 0.96, La76 2.47, La79 2.61, La75 2.83"}, "bader_charges_e": {"La75": 2.13, "La76": 2.18, "La79": 2.15, "O91": -1.39}, "gap_eV": {"r²SCAN+rVV10": 3.76, "HSE06-D3(BJ)": 4.35}, "band_edges_from_the_vacuum_eV": {"r²SCAN+rVV10": {"highest_filled": -4.61, "lowest_empty": -0.85}, "HSE06-D3(BJ)": {"highest_filled": -5.24, "lowest_empty": -0.89}}, "dipole_e_Å": 0.69}, {"state": "the first arriving gas", "is": "a molecule of HF", "lengths_Å": {"F109–H110": 0.92}, "stiff_vibrations_per_cm": [4055], "bonded_neighbours_Å": {"F109": "H110 0.92", "H110": "F109 0.92"}, "bader_charges_e": {"F109": -0.77, "H110": 0.77}, "homo_lumo_gap_eV": {"r²SCAN+rVV10": 9.72, "HSE06-D3(BJ)": 10.73}}, {"state": "the second arriving gas", "is": "a molecule of NH₃", "lengths_Å": {"N111–H112": 1.01}, "stiff_vibrations_per_cm": [1663, 1665, 3449, 3570, 3574], "bonded_neighbours_Å": {"N111": "H113 1.01, H112 1.01, H114 1.01", "H112": "N111 1.01"}, "bader_charges_e": {"N111": -1.23, "H112": 0.41}, "homo_lumo_gap_eV": {"r²SCAN+rVV10": 6.21, "HSE06-D3(BJ)": 6.75}}, {"state": "the adsorbed complex", "is": "a minimum off the path, the lowest that was found with the gas whole, which may lie at another site", "energy_eV": -1.51, "lengths_Å": {"N111–H110": 1.36, "F109–H110": 1.08, "N111–H112": 1.03, "F109–H108": 1.84, "H114–La73": 3.01}, "bonded_neighbours_Å": {"La73": "O83 2.34, O67 2.34, O85 2.43, O92 2.44, O90 2.53, O102 2.62, O71 2.89", "H108": "O87 0.97", "F109": "H110 1.08", "H110": "F109 1.08", "N111": "H113 1.01, H112 1.03, H114 1.03", "H112": "N111 1.03", "H114": "N111 1.03"}, "bader_charges_e": {"La73": 2.13, "H108": 0.66, "F109": -0.8, "H110": 0.66, "N111": -1.32, "H112": 0.47, "H114": 0.5, "sum over the atoms from the gas": -0.04}, "gap_eV": {"r²SCAN+rVV10": 3.89, "HSE06-D3(BJ)": 4.47}, "dipole_e_Å": 0.46}, {"state": "the path's start", "is": "a minimum", "energy_eV": -1.97, "lengths_Å": {"La75–F109": 2.46, "N111–H110": 1.05, "O91–H112": 1.5, "F109–H110": 1.58, "N111–H112": 1.1, "O91–La75": 3.93, "O91–La76": 2.59, "O91–La79": 2.55}, "bonded_neighbours_Å": {"La75": "O82 2.31, O69 2.40, O70 2.56, O89 2.57, O87 2.62, O65 2.68, F109 2.46", "La76": "O85 2.26, O64 2.32, O82 2.36, O102 2.55, O91 2.59, O88 2.71, O70 3.06", "La79": "O83 2.35, O64 2.43, O87 2.44, O70 2.45, O100 2.50, O91 2.55", "O91": "H94 0.97, La79 2.55, La76 2.59", "F109": "La75 2.46", "H110": "N111 1.05", "N111": "H114 1.01, H113 1.05, H110 1.05, H112 1.10", "H112": "N111 1.10"}, "bader_charges_e": {"La75": 2.13, "La76": 2.13, "La79": 2.14, "O91": -1.34, "F109": -0.82, "H110": 0.58, "N111": -1.4, "H112": 0.58, "sum over the atoms from the gas": -0.06}, "gap_eV": {"r²SCAN+rVV10": 3.94, "HSE06-D3(BJ)": 4.52}, "dipole_e_Å": 0.69, "other_bonds_since_the_reactants": "La77–O92 parted"}, {"state": "the saddle", "is": "a saddle", "energy_eV": -1.96, "lengths_Å": {"La75–F109": 2.45, "N111–H110": 1.04, "O91–H112": 1.28, "F109–H110": 1.64, "N111–H112": 1.22, "O91–La75": 3.98, "O91–La76": 2.64, "O91–La79": 2.59}, "angles_deg": {"H110–F109–La75": 115, "O91–La75–F109": 60, "F109–H110–N111": 157, "H112–N111–H110": 103, "N111–H112–O91": 169, "La75–O91–H112": 81, "La76–O91–H112": 95, "La79–O91–H112": 148}, "imaginary_wavenumber_per_cm": 285, "bonded_neighbours_Å": {"La75": "O82 2.31, O69 2.40, O70 2.55, O89 2.56, O87 2.63, O65 2.68, F109 2.45", "La76": "O85 2.25, O64 2.32, O82 2.35, O102 2.53, O91 2.64, O88 2.71", "La79": "O83 2.34, O64 2.42, O87 2.44, O70 2.45, O100 2.49, O91 2.59", "O91": "H94 0.98, La79 2.59, La76 2.64", "F109": "La75 2.45", "H110": "N111 1.04", "N111": "H114 1.01, H113 1.03, H110 1.04, H112 1.22", "H112": "N111 1.22"}, "bader_charges_e": {"La75": 2.12, "La76": 2.13, "La79": 2.14, "O91": -1.34, "F109": -0.82, "H110": 0.56, "N111": -1.37, "H112": 0.58}, "gap_eV": {"r²SCAN+rVV10": 4.0, "HSE06-D3(BJ)": 4.61}, "dipole_e_Å": 0.61, "other_bonds_since_the_reactants": "La77–O92 parted"}, {"state": "the path's end", "is": "a minimum", "energy_eV": -2.03, "lengths_Å": {"La75–F109": 2.41, "N111–H110": 1.03, "O91–H112": 1.03, "F109–H110": 1.79, "N111–H112": 1.61, "O91–La75": 4.13, "O91–La76": 2.7, "O91–La79": 2.66}, "bonded_neighbours_Å": {"La75": "O82 2.32, O69 2.41, O70 2.55, O89 2.55, O87 2.64, O65 2.72, F109 2.41", "La76": "O85 2.24, O64 2.33, O82 2.34, O102 2.50, O91 2.70, O88 2.73", "La79": "O83 2.32, O64 2.41, O87 2.43, O70 2.45, O100 2.48, O91 2.66", "O91": "H94 1.00, H112 1.03, La79 2.66, La76 2.70", "F109": "La75 2.41", "H110": "N111 1.03", "N111": "H114 1.01, H113 1.02, H110 1.03", "H112": "O91 1.03"}, "bader_charges_e": {"La75": 2.12, "La76": 2.12, "La79": 2.14, "O91": -1.38, "F109": -0.82, "H110": 0.52, "N111": -1.37, "H112": 0.65}, "gap_eV": {"r²SCAN+rVV10": 4.12, "HSE06-D3(BJ)": 4.79}, "dipole_e_Å": 0.42, "other_bonds_since_the_reactants": "La77–O92 parted"}, {"state": "the surface after the step", "is": "a minimum", "lengths_Å": {"La75–F109": 2.75}, "stiff_vibrations_per_cm": [2979, 3790, 3823], "bonded_neighbours_Å": {"La75": "O82 2.32, O70 2.41, O89 2.42, O69 2.42, O87 2.62, O65 2.79, F109 2.75", "La76": "O85 2.31, O64 2.34, O82 2.42, O102 2.47, O88 2.50, F109 2.42", "La79": "O83 2.33, O70 2.40, O64 2.41, O100 2.46, O87 2.52, F109 2.53", "F109": "La76 2.42, La79 2.53, La75 2.75"}, "bader_charges_e": {"La75": 2.13, "La76": 2.19, "La79": 2.15, "F109": -0.83}, "gap_eV": {"r²SCAN+rVV10": 3.91, "HSE06-D3(BJ)": 4.56}, "band_edges_from_the_vacuum_eV": {"r²SCAN+rVV10": {"highest_filled": -4.8, "lowest_empty": -0.89}, "HSE06-D3(BJ)": {"highest_filled": -5.41, "lowest_empty": -0.86}}, "dipole_e_Å": 0.58, "other_bonds_since_the_reactants": "La76–F109 and La79–F109 formed"}, {"state": "the first leaving gas", "is": "a molecule of H₂O", "lengths_Å": {"O91–H112": 0.96}, "stiff_vibrations_per_cm": [1637, 3784, 3887], "bonded_neighbours_Å": {"O91": "H94 0.96, H112 0.96", "H112": "O91 0.96"}, "bader_charges_e": {"O91": -1.23, "H112": 0.62}, "homo_lumo_gap_eV": {"r²SCAN+rVV10": 7.2, "HSE06-D3(BJ)": 7.96}}, {"state": "the second leaving gas", "is": "a molecule of NH₃", "lengths_Å": {"N111–H110": 1.01}, "stiff_vibrations_per_cm": [1664, 1665, 3452, 3573, 3576], "bonded_neighbours_Å": {"H110": "N111 1.01", "N111": "H113 1.01, H114 1.01, H110 1.01"}, "bader_charges_e": {"H110": 0.42, "N111": -1.24}, "homo_lumo_gap_eV": {"r²SCAN+rVV10": 6.21, "HSE06-D3(BJ)": 6.75}}]}, "structures": {"about": "Positions in Å of the reacting groups and the atoms that hold them, with the vacuum along +z. The minima and saddles are r²SCAN+rVV10's. The slab is periodic in its plane, so two bonded atoms may be printed a cell apart.", "the path's start": "O64 1.73 5.89 15.07; O65 0.21 -0.40 14.21; O69 3.67 0.18 14.34; O70 2.32 3.19 14.33; La75 1.90 1.06 15.69; La76 0.06 4.52 15.91; La79 3.64 4.60 15.84; O82 -0.09 2.21 15.50; O83 5.84 5.22 15.29; O85 -1.57 5.85 15.06; O87 3.95 2.34 16.70; O88 0.23 6.85 17.28; O89 1.82 -1.27 16.77; O91 1.92 4.43 17.71; H94 1.71 5.36 17.90; O100 3.92 6.70 17.17; O102 -1.71 3.56 17.48; F109 1.97 0.98 18.15; H110 0.94 1.94 18.86; N111 0.47 2.84 19.12; H112 1.13 3.60 18.67; H113 -0.46 2.96 18.64; H114 0.37 2.93 20.12", "the saddle": "O64 1.74 5.88 15.08; O65 0.21 -0.40 14.21; O69 3.67 0.17 14.34; O70 2.33 3.19 14.34; La75 1.90 1.07 15.69; La76 0.05 4.52 15.90; La79 3.66 4.61 15.84; O82 -0.10 2.22 15.47; O83 5.84 5.22 15.27; O85 -1.56 5.86 15.06; O87 3.96 2.35 16.71; O88 0.26 6.84 17.29; O89 1.81 -1.25 16.78; O91 1.91 4.47 17.76; H94 1.64 5.40 17.91; O100 3.93 6.70 17.17; O102 -1.74 3.60 17.43; F109 2.03 1.00 18.13; H110 1.00 2.02 18.92; N111 0.55 2.92 19.15; H112 1.25 3.74 18.57; H113 -0.39 2.99 18.71; H114 0.48 3.05 20.15", "the path's end": "O64 1.76 5.86 15.10; O65 0.20 -0.40 14.19; O69 3.66 0.14 14.35; O70 2.34 3.19 14.35; La75 1.90 1.08 15.70; La76 0.04 4.51 15.89; La79 3.69 4.61 15.82; O82 -0.10 2.21 15.45; O83 5.86 5.22 15.25; O85 -1.54 5.87 15.05; O87 3.97 2.37 16.72; O88 0.39 6.79 17.36; O89 1.78 -1.23 16.78; O91 1.92 4.62 17.82; H94 1.49 5.52 17.87; O100 3.97 6.69 17.15; O102 -1.79 3.63 17.36; F109 2.09 1.02 18.10; H110 1.03 2.09 19.08; N111 0.56 2.96 19.33; H112 1.46 4.03 18.52; H113 -0.37 2.97 18.90; H114 0.44 3.01 20.34"}, "notes_on_the_results": {"doubts": ["At the path's start F109–H110 parted already. No saddle was located for that, and one may lie higher.", "Another proposed path, which might be lower, came to nothing in DFT. The path has a hump, at which no saddle was found.", "One of the potential's lowest adsorbed complexes reacted as DFT relaxed it, by this step or another, so there may be a way with no barrier."]}, "run_times": ["search for the step's paths with the learned potential PET-MAD and D3(BJ) (114 atoms): 2,943 s on 16 vCPUs (AMD EPYC).", "starts for a second search with the learned potential PET-MAD and D3(BJ) (114 atoms): 359 s on 8 vCPUs (AMD EPYC).", "searches for saddles and their ends with a learned potential, and not DFT (114 atoms): 166 s on one shared H100.", "single points on a second search's paths with the learned potential PET-MAD and D3(BJ) (114 atoms): 216 s on 4 vCPUs (Intel Xeon).", "r²SCAN+rVV10 relaxation in VASP, with the learned potential PET-MAD choosing the steps, 15 runs (107 to 114 atoms): 716 to 10,209 s each on 32 vCPUs (AMD EPYC, Intel Xeon).", "r²SCAN+rVV10 single point in VASP, after a rough start in RPBE, 17 runs (107 to 114 atoms): 528 to 1,575 s each on 32 vCPUs (AMD EPYC, Intel Xeon).", "r²SCAN+rVV10 relaxation of a molecule in VASP, with the learned potential PET-MAD choosing the steps, 5 runs (2 to 4 atoms): 81 to 231 s each on 8 vCPUs (AMD EPYC, Intel Xeon).", "r²SCAN+rVV10 single point of a molecule in VASP, after a rough start in RPBE, 5 runs (2 to 4 atoms): 94 to 158 s each on 8 vCPUs (AMD EPYC).", "r²SCAN+rVV10 search for saddles and their ends in VASP, with the learned potential PET-MAD choosing the steps (114 atoms): 30,406 s on 32 vCPUs (AMD EPYC).", "search for the lowest product with the learned potential PET-MAD and D3(BJ), 2 runs (110 to 114 atoms): 193 to 732 s each on 16 vCPUs (AMD EPYC, Intel Xeon).", "first guesses at the step's saddles with the learned potential PET-MAD and D3(BJ) (110 atoms): 420 s on 16 vCPUs (AMD EPYC).", "relaxations with a learned potential, and not DFT (107 atoms): 27 s on one shared H100.", "checks of the proposed structures with the learned potential PET-MAD and D3(BJ) (110 atoms): 48 s on 8 vCPUs (AMD EPYC).", "relaxations with the learned potential PET-MAD and D3(BJ) (107 atoms): 60 s on 8 vCPUs (AMD EPYC).", "rev-vdW-DF2 single point of a molecule in VASP, after a rough start in RPBE, 4 runs (2 to 4 atoms): 28 to 34 s each on 8 vCPUs (AMD EPYC).", "RPBE single point of a molecule in VASP, after a rough start in RPBE, 4 runs (2 to 4 atoms): 19 to 21 s each on 8 vCPUs (AMD EPYC).", "HSE06-D3(BJ) single point of a molecule in VASP, after a rough start in RPBE, 4 runs (2 to 4 atoms): 25 to 30 s each on 8 vCPUs (AMD EPYC).", "rev-vdW-DF2 single point in VASP, after a rough start in RPBE, 6 runs (107 to 114 atoms): 570 to 1,061 s each on 16 vCPUs (AMD EPYC, Intel Xeon).", "RPBE single point in VASP, after a rough start in RPBE, 6 runs (107 to 114 atoms): 656 to 1,318 s each on 16 vCPUs (AMD EPYC, Intel Xeon).", "HSE06-D3(BJ) single point in VASP, after a rough start in RPBE, 6 runs (107 to 114 atoms): 1,288 to 4,576 s each on 32 vCPUs (AMD EPYC, Intel Xeon).", "r²SCAN+rVV10 force constants by finite differences in VASP, 6 runs (107 to 114 atoms): 14,297 to 34,161 s each on 32 vCPUs (AMD EPYC, Intel Xeon).", "r²SCAN+rVV10 force constants by finite differences in VASP, 4 runs (2 to 4 atoms): 263 to 574 s each on 8 vCPUs (AMD EPYC)."]}